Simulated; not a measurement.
{"formula": "K2(AsF6)F2", "space_group": "C2/m", "property": "band gap", "method": {"name": "HSE06, without phonons or spin–orbit coupling", "program": "dft", "known_error": "We have no test on such magnets, and in our tests on 44 magnetic insulators of 3d metals HSE06 missed the measured gap by 0.7 eV on average."}, "notes": ["The least direct gap is taken within one spin.", "Coordinates of k are in the reciprocal axes of the conventional cell.", "The remaining notes are on the crystal's structure and ground state.", "r²SCAN can choose the wrong magnetic order, or give one to a crystal that really has none."], "caution": "The crystal's structure or ground state is in some doubt; see the notes after the results.", "values": {"band_gap_eV": 4.35, "gap_type": "indirect, but nearly direct", "valence_top_at": "Γ", "conduction_bottom_at": "zone-boundary point k = (0, 0, 0.5)", "least_direct_gap_eV": 4.36, "least_direct_gap_at": "zone-boundary point k = (0, 0, 0.5)", "sizes_of_the_largest_moments_within_atomic_spheres_μB": {"F": 0.48}}, "structure": {"cell": {"a": 10.718, "b": 7.785, "c": 4.886, "beta": 113.66}, "sites": [["K", "4i", 0.3275, 0, 0.6989], ["As", "2a", 0, 0, 0], ["F", "4i", 0.1014, 0, 0.8006], ["F", "4i", 0.4277, 0, 0.2954], ["F", "8j", 0.1041, 0.1579, 0.2355]], "relaxed_in": "r²SCAN", "starting_structure": "a calculated one from the Alexandria database"}, "ground_state": {"method": "r²SCAN", "program": "dft", "energy_above_hull_meV_per_atom": 36, "band_gap_eV": 2.37, "magnetic_order": "ferromagnetic", "kind_of_order_is_decided_in_this_method": false}, "notes_on_the_results": {"notes": ["Both edges belong to the minority spin.", "The remaining notes are on the crystal's structure and ground state.", "The magnetic order is undecided, since the lowest states are too close to rank with confidence."]}, "run_times": {"this_property": ["HSE06 single point with band energies (11 atoms, 36 k-points, bands at 5 k-points, spin-polarised): 19 s on 16 vCPUs (AMD EPYC)."]}}